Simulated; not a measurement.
{"formula": "LaFeRhSi2", "space_group": "I-4m2", "property": "magnetic ordering temperature, exchange couplings and magnons", "method": {"name": "r²SCAN linear response, with a classical Monte Carlo", "program": "The DFT code and UppASD 6.0.2"}, "notes": ["The spins are turned slightly, with all the electrons free to relax, and the energy is mapped on E = −Σ J e·e over pairs of unit vectors, so a positive J favours parallel spins.", "The Curie–Weiss temperature is much rougher than an ordering temperature, and can have the wrong sign where couplings compete.", "A coupling's neighbours are the number of such pairs that an atom of its first site has, on average.", "The remaining notes are on the crystal's structure and ground state.", "r²SCAN puts the magnetic metals Cr, Fe and Co too low in energy beside many of their compounds, so one that has been made can seem unstable, most of all where that element is among its competing phases.", "r²SCAN can give a metal moments that are too large, or that the real one lacks, and can choose the wrong order."], "caution": "Some of these results are doubtful; see the notes after them.", "values": {"neel_temperature_K": 223, "mean_field_temperature_K": 419, "curie_weiss_temperature_K": -962, "model_keeps_the_order": true, "magnon_bandwidth_meV": 202, "fastest_magnon_speed_km_per_s": 120, "mean_spins_with_what_they_induce_μB": {"Fe": 1.61}, "chief_couplings": [{"pair": "Fe–Fe", "distance_Å": 4.12, "neighbours": 4, "spins": "half opposed", "J_meV": -19.9}, {"pair": "Fe–Fe", "distance_Å": 5.83, "neighbours": 4, "spins": "opposed", "J_meV": -29.1}, {"pair": "Fe–Fe", "distance_Å": 5.86, "neighbours": 8, "spins": "half opposed", "J_meV": -3.7}, {"pair": "Fe–Fe", "distance_Å": 8.24, "neighbours": 2, "spins": "parallel", "J_meV": -2.6}, {"pair": "Fe–Fe", "distance_Å": 8.24, "neighbours": 2, "spins": "parallel", "J_meV": -1.5}, {"pair": "Fe–Fe", "distance_Å": 8.26, "neighbours": 4, "spins": "parallel", "J_meV": -2.0}, {"pair": "Fe–Fe", "distance_Å": 8.26, "neighbours": 8, "spins": "half opposed", "J_meV": -1.3}, {"pair": "Fe–Fe", "distance_Å": 8.26, "neighbours": 4, "spins": "opposed", "J_meV": -0.7}, {"pair": "Fe–Fe", "distance_Å": 10.11, "neighbours": 4, "spins": "opposed", "J_meV": 1.1}, {"pair": "Fe–Fe", "distance_Å": 10.11, "neighbours": 4, "spins": "parallel", "J_meV": 0.6}]}, "structure": {"cell": {"a": 4.121, "c": 10.161}, "sites": [["La", "2a", 0, 0, 0], ["Fe", "2c", 0, 0.5, 0.25], ["Rh", "2d", 0, 0.5, 0.75], ["Si", "4e", 0, 0, 0.3664]], "relaxed_in": "r²SCAN", "starting_structure": "a calculated one from the Materials Project"}, "ground_state": {"method": "r²SCAN", "program": "dft", "energy_above_hull_meV_per_atom": 42, "magnetic_order": "antiferromagnetic"}, "notes_on_the_results": {"notes": ["In this calculation it is a metal.", "All of one atom's couplings add up to: Fe +100 meV. In such a sum each counts as positive where it favours this order. The model fades them out between 12 and 24 Å, and each sum is of the faded ones, though the chief couplings are given whole. Pairs that the crystal's symmetry relates have different couplings in this order, which no Heisenberg model on a rigid lattice would give. The couplings are therefore averaged, and then add up to: Fe +108 meV. In the model, parallel spins lie 179 meV per spin above this order, with the structure held.", "In the model this order is stable against every small turn, so no spiral, canting or other order lies lower. That is for the averaged couplings. With those that were calculated, a small turn lowers this order's energy. But the DFT code, with all the couplings that its k-mesh gives and none faded out, warned that the order is unstable. So it is doubtful that the order holds, though the model keeps it.", "Couplings that oppose this order cancel 45% of those that favour it. The Monte Carlo's figure is sensitive to errors in that share.", "The magnons are from linear spin-wave theory without anisotropy. The long waves' speed in the slowest direction couldn't be settled. The higher magnons would be broadened by the electrons' spin flips.", "The response is on a k-mesh of 525 points, with a smearing of 0.1 eV.", "A metal's distant couplings converge slowly. In our test on 142 metals of up to 16 atoms, by the force theorem, a k-mesh 1.5 times as fine, with the couplings faded out by 36 Å, changed the mean-field temperature by a median 1%. It changed those stiffnesses and magnon speeds that we would give as values by a median 3%, and one in ten by over 14%, and it reversed the order's stability against small turns in 9 of the metals."]}, "run_times": {"this_property": ["r²SCAN single point (10 atoms, 100 k-points, spin-polarised, light settings): 18 s on 4 vCPUs (AMD EPYC).", "r²SCAN single point with exchange couplings (10 atoms, 525 k-points, spin-polarised): 11 min on 16 vCPUs (Intel Xeon).", "UppASD, classical Heisenberg Monte Carlo temperature scan with the model's ground state and spin waves (2 spins and 648 couplings per cell, supercells of some thousands of spins): 5.8 min on 2 vCPUs (AMD EPYC).", "Together these used 3.2 vCPU-hours."]}}